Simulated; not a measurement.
{"formula": "Mg3Hf2TiN6", "space_group": "C2/m", "property": "band gap under pressure", "method": {"name": "r²SCAN, from cells of slightly less and more volume with the shape and atoms relaxed, at 0 K", "program": "dft", "known_error": "In our tests of r²SCAN on nine mostly stiff crystals without moments, the gap's dE/d ln V was on average 1.0 eV from the measured one and its dE/dP 7 meV per GPa, though a soft crystal's error per GPa can be many times that."}, "notes": ["The slopes leave out spin–orbit coupling, which can change them."], "caution": "Some of these results are doubtful; see the notes after them.", "values": {"gap_slope_with_pressure_meV_per_GPa": -4.7, "gap_slope_with_log_volume_eV": 0.95, "least_direct_gap_slope_with_log_volume_eV": 0.07, "hydrostatic_bulk_modulus_GPa": 200}, "structure": {"cell": {"a": 13.595, "b": 3.129, "c": 6.229, "beta": 102.96}, "sites": [["Mg", "2a", 0, 0, 0], ["Mg", "4i", 0.3371, 0, 0.6676], ["Hf", "4i", 0.3352, 0, 0.172], ["Ti", "2c", 0, 0, 0.5], ["N", "4i", 0.1592, 0, 0.5844], ["N", "4i", 0.1681, 0, 0.0772], ["N", "4i", 0.498, 0, 0.2674]], "relaxed_in": "r²SCAN", "starting_structure": "a calculated one from the Alexandria database"}, "ground_state": {"method": "r²SCAN", "program": "dft", "energy_above_hull_meV_per_atom": 25, "band_gap_eV": 1.09, "band_gap_with_spin_orbit_eV": 1.07, "magnetic_order": "none"}, "notes_on_the_results": {"notes": ["With 2% less and more volume (steps of 0.02 in ln V), and the shape and atoms relaxed, the pressure changes by +4.17 and −3.83 GPa, which is a bulk modulus of 200 GPa. Each 1% of volume changes a by 0.37%, b by 0.30% and c by 0.35%, and the angles too.", "The r²SCAN gap changes by −20 meV when squeezed and by +17 meV when stretched, so dE/d ln V is 0.95 eV and dE/dP is −4.7 meV per GPa.", "The least direct gap changes by −2 meV when squeezed and by 0 meV when stretched, so its dE/d ln V is 0.07 eV and its dE/dP is −0.3 meV per GPa. The two sides differ, so that slope is rough.", "A slope of under 1 eV in the volume is within the method's error, so even its sign is unsure.", "The remaining notes are on the crystal's structure and ground state.", "At its size, the gap in r²SCAN is typically 20 to 40% too narrow, by our tests, and can be under half the real one."]}, "run_times": {"this_property": ["r²SCAN relaxation in a fixed cell, 7 runs (12 atoms, 288 k-points): from 9 s (1 step) to 21 s (4 steps) on 16 vCPUs (AMD EPYC), summing to 1.8 min.", "r²SCAN single point with band energies, 3 runs (12 atoms, 80 k-points): from 12 s (bands at 64 k-points) to 15 s (bands at 78 k-points) on 4 vCPUs (AMD EPYC), summing to 40 s.", "Together these used 31 vCPU-minutes."]}}